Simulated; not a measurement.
{"formula": "Fe3Ni2", "space_group": "Pmna", "property": "orbital make-up of the electronic states", "method": {"name": "r²SCAN, with Löwdin's projections of the states", "program": "our DFT code", "known_error": "In our tests on 61 crystals, our DFT code and VASP agreed within 0.05 eV on a centre and 1 point on a share nine times in ten, but another choice of orbitals often changes a share by 10 to 60% of itself, and typically moves a centre by 0.1 eV, or by 0.3 for an early metal's d and 0.7 for a metal's p."}, "notes": ["Our DFT code projects the states on free atoms' orbitals, made orthogonal by Löwdin's method, and our own script averages over energy, so counts and shares are approximate.", "A shell's centre is the mean energy of the middle 80% of its filled states, over all its element's atoms, and its marks are the means around their 10% and 90% points. Its count includes its share of the bonds, so a formally empty shell has one too.", "Energies are from the Fermi level, and states are counted down to −12 eV. A shell may have gaps between its marks, so its centre is a mean and needn't be a level. Weight in a distant band can pull a mark far out, and the centre too.", "Densities of states are of both spins, and are converged to about 5%, except beside narrow peaks and in dips. Those at the Fermi level are averaged over about 0.1 eV, so beside a steep edge they take in its tail.", "The rest of the states lies in shells that aren't named, such as most elements' outer s, or in no orbital, as between the atoms. Most metals' empty p shells aren't projected on, so their neighbours' counts and shares take in part of that weight.", "The remaining notes are on the crystal's structure and ground state.", "r²SCAN puts the magnetic metals Cr, Fe and Co too low in energy beside many of their compounds, so one that has been made can seem unstable, most of all where that element is among its competing phases.", "r²SCAN can give a metal moments that are too large, or that the real one lacks, and can choose the wrong order."], "caution": "The crystal's structure or ground state is in some doubt; see the notes after the results.", "structure": {"cell": {"a": 4.078, "b": 2.461, "c": 11.358}, "sites": [["Fe", "2a", 0, 0, 0], ["Fe", "4h", 0, 0.2977, 0.393], ["Ni", "4h", 0, 0.2768, 0.8055]], "relaxed_in": "r²SCAN", "starting_structure": "a calculated one from the Alexandria database"}, "values": {"filled_shells": {"Fe 3d": {"electrons_per_atom": 6.7, "centre_eV": -2.84, "lower_mark_eV": -4.9, "upper_mark_eV": -0.9}, "Ni 3d": {"electrons_per_atom": 8.8, "centre_eV": -2.41, "lower_mark_eV": -4.3, "upper_mark_eV": -0.9}}, "states_at_the_fermi_level_per_eV_per_atom": 0.62, "mean_states_per_eV_per_atom_in_ranges_from_the_fermi_level": {"−1.5 to 0 eV": 1.24, "−0.3 to 0 eV": 0.65, "0 to 0.3 eV": 0.7, "0 to 1.5 eV": 0.69}, "shares_at_the_fermi_level_percent": {"Fe 3d": 49, "Ni 3d": 34, "the rest": 17}, "states_at_the_fermi_level_per_eV_per_atom_of_its_element": {"Fe 3d": 0.51, "Ni 3d": 0.53}}, "ground_state": {"method": "r²SCAN", "program": "our DFT code", "energy_above_hull_meV_per_atom": 77, "magnetic_order": "ferromagnetic"}, "notes_on_the_results": {"notes": ["Within 1.5 eV of the Fermi level the density of states, per eV and atom and averaged over about 0.1 eV, is highest (2.14) at −1.30 eV. Within 1.5 eV of the Fermi level it is lowest (0.51) at +0.85 eV.", "The remaining notes are on the crystal's structure and ground state.", "Another structure of this formula, one from the Materials Project in space group P4/mmm, lies 59 meV per atom below the crystal."]}, "run_times": {"this_property": ["Our DFT code, r²SCAN single point with density of states (10 atoms, 378 k-points, 2,592-point k-mesh for the density of states, spin-polarised): 57 s on 16 vCPUs (AMD EPYC)."]}}